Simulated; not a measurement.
{"formula": "Cu2MnSnTeSe3", "space_group": "Cm", "property": "magnetic ground state among collinear orders", "method": {"name": "r²SCAN+rVV10", "program": "dft", "known_error": "On insulators without a U in our tests, it told rightly whether a magnet has a net moment or is an antiferromagnet in 124 of 135, missed measured ordered moments by 0.4 μB on average, and gave an order to 9 of 22 that really have none. Its competing phases and elements may have used one too. Put on one zero, their energies agreed within 0.13 meV per atom in nine of ten, but about one magnetic run in fifty ended in another state."}, "notes": ["The moments are spins alone, and a site's is that within a sphere whose radius is about 0.4 of its atom's shortest bond.", "The values with spin–orbit coupling rest on a further run, with no atom moved and the spins started along c. All the others leave it out."], "caution": "Some of these results are doubtful; see the notes after them.", "structure": {"cell": {"a": 8.263, "b": 8.247, "c": 7.08, "beta": 125.23}, "sites": [["Cu", "4b", 0, 0.2373, 0], ["Mn", "2a", 0.5012, 0, 0.5307], ["Sn", "2a", 0.0159, 0, 0.5142], ["Te", "2a", 0.6082, 0, 0.2331], ["Se", "2a", 0.1284, 0, 0.241], ["Se", "4b", 0.1432, 0.2508, 0.7851]], "relaxed_in": "r²SCAN+rVV10", "starting_structure": "a calculated one from the Open Quantum Materials Database"}, "values": {"magnetic_order": "antiferromagnetic", "kind_of_order_is_decided_in_this_method": true, "net_moment_μB_per_formula_unit": 0.0, "site_moments_μB": {"Mn": [4.23, -4.23]}, "with_spin_orbit": {"sizes_of_spin_moments_μB": {"Mn": 4.23}}, "without_it_on_the_same_k_points": {"sizes_of_spin_moments_μB": {"Mn": 4.23}}, "list_of_orders": [{"order": "the ground state's order (spins opposed in half of the Mn–Mn pairs at 5.84 Å, none at 7.08 Å and half at 7.10 Å)", "energy_meV_per_magnetic_atom": -14.9}, {"order": "spins opposed in half of the Mn–Mn pairs at 5.84 Å, all at 7.08 Å and half at 7.10 Å", "energy_meV_per_magnetic_atom": -14.2}, {"order": "spins opposed in all of the Mn–Mn pairs at 5.84 Å, none at 7.08 Å and all at 7.10 Å", "energy_meV_per_magnetic_atom": -6.1}, {"order": "spins opposed in all of the Mn–Mn pairs at 5.84 Å, all at 7.08 Å and none at 7.10 Å", "energy_meV_per_magnetic_atom": -5.9}, {"order": "parallel spins", "energy_meV_per_magnetic_atom": 0}]}, "ground_state": {"method": "r²SCAN+rVV10", "program": "dft", "energy_above_hull_meV_per_atom": 41}, "notes_on_the_results": {"notes": ["By their coarse meshes of k-points, the list's energies can be several meV off.", "Spins are opposed in half of the Mn–Mn pairs at 5.84 Å and in none at 7.08 Å. The spins form alternating (110) layers, 5.2 Å apart.", "This is the lowest state found from six collinear starts. The list's distances and energies, per Mn, are from rougher runs with fewer k-points, on the structure relaxed from parallel spins. With the full k-points, and relaxed only where that promised a gain, this state lies 15.1 meV per Mn below parallel spins. Relaxing this order promised next to no gain, so its structure is the one to which the parallel start relaxed. The list leaves out further states, from −5.7 up.", "The ground state's band edges weren't searched for again with spin–orbit coupling, so its gap with that may be too wide.", "Calculated moments can open a gap as narrow as this crystal's in one that is really a metal, as r²SCAN's do in TaSe₂, though a real gap may also be wider."]}}